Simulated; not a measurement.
{"formula": "Y2V2O7", "space_group": "Fd-3m", "property": "infrared spectrum", "method": {"name": "PBEsol+U (U = 2.4 eV on V), from the harmonic vibrations at Γ and the Born charges", "program": "dft", "known_error": "In our tests of r²SCAN on 200 measured infrared and Raman lines of 41 crystals, half of the frequencies were within 1.6% and nine in ten within 7%, soft ones worst, but no intensity was compared with a measurement; none of those tests was in PBEsol+U."}, "notes": ["By symmetry, the optical modes are A1g + Eg + 4T2g, seen in Raman spectra alone; 7T1u, seen in infrared spectra alone; and 3A2u + 3Eu + 2T1g + 4T2u, seen in neither.", "The lines are at their harmonic, transverse frequencies. Stability away from Γ wasn't calculated. Only some are described one by one, mostly the strongest. Intensities are areas, averaged over directions and for a mole of the formula as it's written. A relative one has the largest as 100, and is null where symmetry forbids the line. Only the main shares of the kinetic energy are given. A line with no motion named may still stretch bonds.", "The remaining notes are on the crystal's structure and ground state.", "r²SCAN+U can choose the wrong magnetic order, or give one to a crystal that really has none.", "A U can give moments to a compound with one d electron that really has none, as it does the metal SrVO₃, and VO₂, whose ions really pair."], "caution": "Some of these results are doubtful; see the notes after them.", "structure": {"origin_choice": 2, "cell": {"a": 10.002}, "sites": [["Y", "16c", 0, 0, 0], ["V", "16d", 0.5, 0.5, 0.5], ["O", "8a", 0.125, 0.125, 0.125], ["O", "48f", 0.4201, 0.125, 0.125]], "relaxed_in": "r²SCAN+U (U = 1 eV on V)", "starting_structure": "a calculated one from the Materials Project"}, "values": {"infrared_active_lines": 7, "strongest_line_cm-1": 160, "its_intensity_km_per_mol": 7763, "total_intensity_km_per_mol": 19223, "highest_polar_longitudinal_frequency_cm-1": 684, "lines": [{"frequency_cm-1": 60, "symmetry": "T2u", "relative_intensity": null, "raman_active": false, "kinetic_energy": "Y 99%"}, {"frequency_cm-1": 99, "symmetry": "T1u", "relative_intensity": 17, "raman_active": false, "kinetic_energy": "V 67%, Y 28%"}, {"frequency_cm-1": 160, "symmetry": "T1u", "relative_intensity": 100, "raman_active": false, "kinetic_energy": "O 51%, Y 44%"}, {"frequency_cm-1": 187, "symmetry": "T1u", "relative_intensity": 14, "raman_active": false, "kinetic_energy": "Y 57%, O 39%"}, {"frequency_cm-1": 308, "symmetry": "T1u", "relative_intensity": 19, "raman_active": false, "kinetic_energy": "O 75%, V 20%"}, {"frequency_cm-1": 362, "symmetry": "T1u", "relative_intensity": 84, "raman_active": false, "kinetic_energy": "V 53%, O 43%", "motion": "stretches V–O"}, {"frequency_cm-1": 461, "symmetry": "T1u", "relative_intensity": 4, "raman_active": false, "kinetic_energy": "O 84%"}, {"frequency_cm-1": 535, "symmetry": "T1u", "relative_intensity": 10, "raman_active": false, "kinetic_energy": "O 74%, V 23%", "motion": "stretches V–O"}, {"frequency_cm-1": 736, "symmetry": "T2g", "relative_intensity": null, "raman_active": true, "kinetic_energy": "O 100%", "motion": "stretches V–O"}], "all_absorbing_lines_cm-1": [99, 160, 187, 308, 362, 461, 535], "their_relative_intensities": [17, 100, 14, 19, 84, 4, 10]}, "ground_state": {"method": "r²SCAN+U", "program": "dft", "energy_above_hull_meV_per_atom": 40, "magnetic_order": "ferromagnetic"}, "notes_on_the_results": {"notes": ["Perturbation theory here doesn't take r²SCAN+U with spin, so the crystal was relaxed again in PBEsol+U, with a U of 2.4 eV on V. These results are for that crystal, and the structure that is given is the one from which it began. The new cell is 1.2% smaller, and its gap on the k-mesh is 0.62 eV.", "The second strongest line, at 362 cm⁻¹, is 84% as strong as the strongest, so a small error could make them change places.", "The Born charges, as means over directions and each element's atoms, are 3.92 for Y, 6.52 for V and −2.98 for O. A flat surface's strongest phonon polariton, at which the permittivity is −1, lies at 652 cm⁻¹.", "The remaining notes are on the crystal's structure and ground state.", "Learned potentials relaxed some other structures of this formula and put them higher, and DFT didn't calculate them, so one may still be lower."]}, "run_times": {"this_property": ["PBEsol+U single point, 5 runs (22 atoms, spin-polarised): from 3 s (3×3×3 k-mesh, light settings) to 11 s (6×6×6 k-mesh) on 4 vCPUs (AMD EPYC), summing to 31 s.", "PBEsol+U single point (22 atoms, 4×4×4 k-mesh, spin-polarised): 22 s on 16 vCPUs (AMD EPYC).", "PBEsol+U search for the lowest filling of the orbitals, 2 runs (22 atoms, 2×2×2 k-mesh, spin-polarised, light settings): 2 to 12 s each on 4 vCPUs (AMD EPYC).", "PBEsol+U relaxation (22 atoms, 4×4×4 k-mesh, spin-polarised, 5 steps): 24 s on 4 vCPUs (AMD EPYC).", "PBEsol+U single point with band energies (22 atoms, 6×6×6 k-mesh, bands at 30 k-points, spin-polarised): 16 s on 16 vCPUs (Intel Xeon).", "PBEsol+U single point with band energies (22 atoms, 6×6×6 k-mesh, bands at 12 k-points, spin-polarised): 14 s on 4 vCPUs (AMD EPYC).", "PBEsol+U DFPT Γ-point phonons, permittivity and Born charges with their ground state (22 atoms, 5×5×5 k-mesh, 6×6×6 k-mesh for the field's response in a reduced basis, spin-polarised): 3.7 min on 16 vCPUs (AMD EPYC).", "Together these used 74 vCPU-minutes."]}}